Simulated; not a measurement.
{"formula": "PtAsS4", "space_group": "C2/m", "property": "electric field gradients and quadrupole couplings", "method": {"name": "r²SCAN+rVV10", "program": "dft", "known_error": "In our tests on 74 crystals, 83 quadrupole couplings of various elements lay typically 10% from the measured ones, and within 25% four times in five, though small ones can be far off."}, "notes": ["The gradients are for atoms at rest. Vzz is the tensor's principal value of largest size. A coupling is the size of eQVzz/h, for the isotope's tabulated quadrupole moment Q (Stone, IAEA, INDC(NDS)-0833, 2021). A site's number counts its element's sites in the structure's order.", "Spin–orbit coupling is left out, which can move the gradients at and beside Pt. In our tests it moved some heavy elements' by next to nothing, and Bi's in Bi₂Se₃ by over half."], "caution": "Some of these results are doubtful; see the notes after them.", "values": {"sites": {"Pt": {"Vzz_1e21_V_per_m2": null}, "As": {"Vzz_1e21_V_per_m2": 4.58, "asymmetry": 0.65, "Vzz_axis": "at 53° to its shortest bond (to S)", "isotope": "75As", "quadrupole_coupling_size_MHz": 34.5, "highest_NQR_line_MHz": 18.4}, "S1": {"Vzz_1e21_V_per_m2": 4.83, "asymmetry": 0.59, "isotope": "33S", "quadrupole_coupling_size_MHz": 8.11, "highest_NQR_line_MHz": 4.28}, "S2": {"Vzz_1e21_V_per_m2": -5.14, "asymmetry": 0.5, "isotope": "33S", "quadrupole_coupling_size_MHz": 8.62, "highest_NQR_line_MHz": 4.48}}}, "structure": {"cell": {"a": 11.576, "b": 3.465, "c": 6.03, "beta": 99.13}, "sites": [["Pt", "2a", 0, 0, 0], ["As", "2d", 0, 0.5, 0.5], ["S", "4i", 0.1218, 0, 0.358], ["S", "4i", 0.3831, 0, 0.1207]], "relaxed_in": "r²SCAN+rVV10", "starting_structure": "a calculated one from the Alexandria database"}, "ground_state": {"method": "r²SCAN+rVV10", "program": "dft", "energy_above_hull_meV_per_atom": 74, "magnetic_order": "none"}, "notes_on_the_results": {"notes": ["In 10²¹ V/m², Vzz comes out as +6.49 (asymmetry 0.96) at Pt. That isn't given as a value, since it's what is left of large parts that cancel, on which our codes have disagreed.", "By Löwdin's projections, As's p orbital along the axis of Vzz holds 0.85 electrons, and the two across it 0.90 each on average. These counts move charge from anions to cations, so they compare only between sites with like neighbours, and to about 0.03 electron. In our tests an imbalance of under 0.2 electron followed the gradient poorly.", "At S1 and S2, a coarser mesh of k-points may change the gradient by up to a quarter, or by 0.04 × 10²¹ V/m² where it is small.", "Where the asymmetry is near 1, Vzz's sign and axis say little."]}, "run_times": {"this_property": ["r²SCAN+rVV10 single point with electric field gradients, 2 runs (6 atoms): 13 s (1,728 k-points) and 20 s (3,430 k-points) on 16 vCPUs (AMD EPYC).", "r²SCAN+rVV10 single point (6 atoms, 768 k-points): 12 s on 16 vCPUs (AMD EPYC).", "Together these used 12 vCPU-minutes."]}}